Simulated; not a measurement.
{"formula": "La6Ru2In", "space_group": "C2/m", "property": "Mössbauer parameters", "of": {"nucleus": "99Ru"}, "method": {"name": "r²SCAN", "program": "dft", "known_error": "In our tests its isomer shifts missed 11 measured ones by 0.06 mm/s on average, of a range of 1.9."}, "notes": ["The parameters are for atoms at rest. Velocities are for the γ ray of 89.4 keV. The coupling is eQVzz, for the excited level's tabulated quadrupole moment Q of +231 mb (Stone, IAEA, INDC(NDS)-0833, 2021).", "The isomer shift is against Ru metal, from the density at the nucleus by a straight line that is fitted to the measured shifts of 11 sites. Four of those are complex ions, which we calculated in salts of our own choice. We haven't compared this nucleus's calculated couplings with measured ones.", "Spin–orbit coupling is left out, which can move the gradients at and beside In. In our tests it moved some heavy elements' by next to nothing, and Bi's in Bi₂Se₃ by over half."], "structure": {"cell": {"a": 10.775, "b": 5.264, "c": 9.424, "beta": 97.23}, "sites": [["La", "4i", 0.0728, 0, 0.3534], ["La", "4i", 0.3014, 0, 0.8779], ["La", "4i", 0.384, 0, 0.3385], ["Ru", "4i", 0.2715, 0, 0.6176], ["In", "2a", 0, 0, 0]], "relaxed_in": "r²SCAN", "starting_structure": "a calculated one from the Alexandria database"}, "values": {"sites": {"Ru": {"isomer_shift_mm_per_s": -0.04, "quadrupole_coupling_mm_per_s": 1.15, "Vzz_1e21_V_per_m2": 14.8, "asymmetry": 0.07, "Vzz_axis": "towards a neighbouring La"}}}, "ground_state": {"method": "r²SCAN", "program": "dft", "energy_above_hull_meV_per_atom": 60, "magnetic_order": "none"}, "notes_on_the_results": {"notes": ["By Löwdin's projections, Ru's d orbitals hold 7.43 electrons, and dxy + dx²−y² − (dxz + dyz)/2 − dz² is +0.12, with z along the axis of Vzz. These counts move charge from anions to cations, so they compare only between sites with like neighbours, and to about 0.03 electron. A positive imbalance makes Vzz more positive, but uneven p orbitals, which aren't counted, often outweigh it."]}, "run_times": {"this_property": ["r²SCAN single point with electric field gradients, 2 runs (9 atoms): 19 s (720 k-points) and 43 s (1,512 k-points) on 16 vCPUs (AMD EPYC).", "r²SCAN single point (9 atoms, 360 k-points): 16 s on 16 vCPUs (AMD EPYC).", "Together these used 21 vCPU-minutes."]}}